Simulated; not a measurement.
{"reaction": "Sn(tBu)(NMe2)3 → SnH(NMe2)3 + Me2C=CH2", "what": "β-Hydride elimination from tBu in (tert-butyl)tris(dimethylamido)tin, in the gas", "ligands": {"tBu": "tert-butyl", "NMe2": "dimethylamido"}, "about": "Each species is calculated as one uncharged molecule in vacuum, in its lowest form found, whatever its form in a real solid, liquid or vapour. Molecules are chosen to fill series, and some have never been made.", "series": ["β-Hydride elimination from tBu in M(tBu)(NMe2)3, in the gas", "β-Hydride elimination from X in Sn(NMe2)3X, in the gas", "β-Hydride elimination from tBu in Sn(tBu)Z3, in the gas"], "method": {"program": "The DFT code, in Gaussian basis sets, with all electrons and scalar relativity (X2C).", "structures": "Shapes, conformers and spins were searched with the learned potential OrbMol-v2. The lowest few of each spin were then relaxed in PBE0-D3(BJ), which also gave the harmonic vibrations. That used x2c-TZVPPall on C and H, and the energies' basis on other atoms.", "energies": "Single points on those structures, each with a search for lower electronic states, in x2c-TZVPPall (quadruple zeta from K on) with added diffuse functions, and with no counterpoise correction. Open shells are unrestricted, and so is a singlet where that lowers it. Each species has the spin that is lowest in ωB97M-V, which is the main method. ωB97M(2) is a double hybrid.", "CCSD(T)": "On restricted Hartree–Fock orbitals, in x2c-TZVPPall, plus MP2's change on going to x2c-QZVPPall with added diffuse functions. Hf to Hg instead have cc-pwCVTZ-PP and cc-pwCVQZ-PP, with core potentials. The valence is correlated, with any shells just under it, and the rest is frozen. It isn't extrapolated to a complete basis.", "thermal_terms": "An ideal gas at 1 bar, of rigid rotors with PBE0-D3(BJ)'s unscaled harmonic vibrations. The entropy of modes under about 100 cm⁻¹ is damped by Grimme's formula. Only one conformer counts, so entropies and free energies of floppy molecules are rough. All the methods share these terms, and the spin–orbit shift.", "charges_and_bond_orders": "Intrinsic charges and spin populations come from the DFT code's own form of intrinsic atomic orbitals, and bond orders are Wiberg–Mayer indices in similar orbitals.", "spin_orbit_coupling": "Its shift is that of self-consistent two-component PBE0, in a triple-zeta basis with spin–orbit core potentials on heavy atoms. A light degenerate radical has its first-order lowering instead, and a free F, Cl or Br atom has its hydride's shift plus that lowering (an atom's from the DFT code's built-in PBE atom)."}, "check_against_measurements": "This kind of step is unchecked, as the check had no such case. On 16 measured enthalpies of reductive elimination (of H2, CH4, SiH4 or a halogen, mostly from groups 13 and 14), ωB97M-V is off by a mean of 11 kJ/mol (3.7%), and passes the marks that were set beforehand.", "check_of_the_search": "Of 139 random reactions that were searched again, with 2.5 times the effort and other random starts, 0 of 263 species and 2 of 32 saddles came out over 4 kJ/mol lower. The largest fall in a barrier was 41 kJ/mol (13%). The reaction enthalpies moved by a mean of 0.1 kJ/mol (0.04%). That leaves out 1 whose repeat hadn't ended.", "products_less_reactants": {"enthalpy_at_298_K_kJ_per_mol": {"ωB97M-V": 88.9, "PBE0-D3(BJ)": 95.9, "r²SCAN-D4": 86.5, "ωB97M(2)": 91.6, "CCSD(T)": 92.3}, "agreement": "The 5 values agree on its sign. They span 9 kJ/mol, or 11% of ωB97M-V's.", "its_parts_kJ_per_mol": {"ωB97M-V electronic energy": 105.0, "spin–orbit shift": 0.1, "PBE0-D3(BJ) zero-point energy": -16.3, "heating to 298 K": 0.2}, "PBE0-D3(BJ)_entropy_at_298_K_J_per_mol_K": 182, "ωB97M-V_Gibbs_energy_at_1_bar_kJ_per_mol": {"298 K": 35, "500 K": -4, "700 K": -42}, "D3(BJ)_dispersion's_part_of_PBE0's_value_kJ_per_mol": 28.0}, "barrier": {"path": "One step, in the reactant's spin, in which a hydrogen moves from the ligand's β carbon to the centre, through a four-membered ring. No other mechanism was searched, and one may be faster.", "search": "It's the lowest found in 40 tries with the learned potential OrbMol-v2, refined in PBE0-D3(BJ). It was followed downhill to both sides in PBE0-D3(BJ) too.", "check_against_measurements": "This reaction counts as unchecked, as the check had too few cases like it. A check on 9 measured activation energies (of β-hydride elimination from alkyls of B, Al and Ga, and of the decay of SiH4, Si2H6 and GeH4) missed its marks, as only 5 gave a saddle in PBE0. With ωB97M-V added for such saddles, 9 of the same cases give one, and ωB97M-V is off by a mean of 10 kJ/mol (6.3%), and most on Si2H6, whose saddle lies under its products. Its changes between like molecules are 83% off, and too few are clear for a verdict.", "from_the_separate_reactants_to_the_saddle_without_tunnelling": {"enthalpy_at_298_K_kJ_per_mol": {"ωB97M-V": 306.7, "PBE0-D3(BJ)": 295.1, "r²SCAN-D4": 279.3, "ωB97M(2)": 308.8, "CCSD(T)": 307.8}, "agreement": "The 5 values agree on its sign. They span 30 kJ/mol, or 10% of ωB97M-V's.", "its_parts_kJ_per_mol": {"ωB97M-V electronic energy": 322.9, "spin–orbit shift": 0.2, "PBE0-D3(BJ) zero-point energy": -15.1, "heating to 298 K": -1.3}, "PBE0-D3(BJ)_entropy_at_298_K_J_per_mol_K": -3, "ωB97M-V_Gibbs_energy_at_1_bar_kJ_per_mol": {"298 K": 307, "500 K": 307, "700 K": 306}, "D3(BJ)_dispersion's_part_of_PBE0's_value_kJ_per_mol": -4.0}, "saddle_in_PBE0-D3(BJ)": {"imaginary_wavenumber_cm⁻¹": 893, "breaking": [{"bond": "C–H", "length_Å": 1.774, "order": 0.27}, {"bond": "Sn–C", "length_Å": 2.422, "order": 0.35}], "forming": [{"bond": "Sn–H", "length_Å": 1.903, "order": 0.41}], "moving_hydrogen's_intrinsic_charge_e": -0.21, "centre's_intrinsic_charge_e": 1.35, "atoms_Å": "Sn 0.000 0.000 0.000; C -2.859 0.809 1.153; C -2.381 -0.336 0.292; C -3.066 -0.511 -1.042; C -1.865 -1.484 0.906; H -2.697 1.780 0.682; H -3.935 0.716 1.344; H -2.350 0.827 2.119; H -2.577 -1.272 -1.653; H -4.109 -0.820 -0.895; H -3.091 0.410 -1.625; H -1.941 -2.449 0.418; H -1.725 -1.516 1.981; H -0.114 -1.735 0.774; C 0.357 -2.409 -1.829; N 0.506 -0.987 -1.709; C 0.406 -0.305 -2.973; H -0.620 -2.710 -2.246; H 0.467 -2.889 -0.855; H 1.127 -2.815 -2.498; H 0.552 0.766 -2.841; H -0.563 -0.459 -3.475; H 1.185 -0.667 -3.656; C 0.539 1.785 2.400; N 0.857 0.530 1.770; C 1.277 -0.464 2.718; H 0.136 2.487 1.670; H 1.437 2.233 2.847; H -0.199 1.670 3.211; H 2.179 -0.129 3.246; H 1.506 -1.408 2.221; H 0.515 -0.672 3.489; C -0.946 2.540 -1.553; N 0.037 1.946 -0.696; C 1.303 2.625 -0.765; H -1.901 2.021 -1.482; H -0.657 2.548 -2.619; H -1.126 3.589 -1.271; H 1.195 3.687 -0.493; H 2.019 2.183 -0.070; H 1.752 2.599 -1.773"}}, "rates": {"method": "Transition-state theory for this one path, with no tunnelling or recrossing. It's capped where the step or its reverse would outrun the collisions of hard spheres 5 Å across. It's the forward rate alone, in the high-pressure limit, so a small molecule at a reactor's pressure can be far slower, and a surface far faster. The rates aren't checked against measurements, and an error of 10 kJ/mol changes one 8-fold at 300 °C. The methods share their entropies, whose error can be tenfold too, and isn't in the spread.", "200 °C": {"log10_of_the_rate_per_s": {"ωB97M-V": -20.9, "PBE0-D3(BJ)": -19.6, "r²SCAN-D4": -17.9, "ωB97M(2)": -21.1, "CCSD(T)": -21.0}, "spread_across_methods_in_powers_of_ten": 3.3, "in_ωB97M-V": {"set_by": "the saddle", "ΔH_kJ_per_mol": 306, "log10_of_the_prefactor_of_exp(−ΔH/RT)_per_s": 12.9}}, "300 °C": {"log10_of_the_rate_per_s": {"ωB97M-V": -14.9, "PBE0-D3(BJ)": -13.8, "r²SCAN-D4": -12.4, "ωB97M(2)": -15.1, "CCSD(T)": -15.0}, "spread_across_methods_in_powers_of_ten": 2.7, "in_ωB97M-V": {"set_by": "the saddle", "ΔH_kJ_per_mol": 306, "log10_of_the_prefactor_of_exp(−ΔH/RT)_per_s": 13.0}}, "400 °C": {"log10_of_the_rate_per_s": {"ωB97M-V": -10.6, "PBE0-D3(BJ)": -9.7, "r²SCAN-D4": -8.5, "ωB97M(2)": -10.8, "CCSD(T)": -10.7}, "spread_across_methods_in_powers_of_ten": 2.3, "in_ωB97M-V": {"set_by": "the saddle", "ΔH_kJ_per_mol": 306, "log10_of_the_prefactor_of_exp(−ΔH/RT)_per_s": 13.1}}}, "species": [{"species": "Sn(tBu)(NMe2)3", "name": "(tert-butyl)tris(dimethylamido)tin", "formula": "C10H27N3Sn", "spin": "singlet", "starts_relaxed": {"by the learned potential": 32, "by DFT, until clearly higher": 2}, "in_PBE0-D3(BJ)": {"bonds_to_the_centre": [{"ligand": "tBu", "count": 1, "distances_Å": {"Sn–C": 2.178}, "bond_order": 0.78, "relaxed_force_constant_N_per_m": 182, "ligand's_intrinsic_charge_e": -0.2}, {"ligand": "NMe2", "count": 2, "distances_Å": {"Sn–N": 2.035}, "bond_order": 0.77, "relaxed_force_constant_N_per_m": 243, "ligand's_intrinsic_charge_e": -0.38}, {"ligand": "NMe2", "count": 1, "distances_Å": {"Sn–N": 2.024}, "bond_order": 0.79, "relaxed_force_constant_N_per_m": 266, "ligand's_intrinsic_charge_e": -0.39}], "angles_degrees": {"C–Sn–N": [113, 114], "N–Sn–N": [100, 116]}, "centre's_charge_e": {"intrinsic": 1.35, "Bader": 1.98}, "dipole_moment_D": 1.41, "highest_filled_level_eV": -5.6, "orbital_gap_eV": 5.29, "zero_point_energy_kJ_per_mol": 959.7, "entropy_at_298_K_J_per_mol_K": 632, "strongest_harmonic_infrared_bands_[cm⁻¹,km/mol]": [[989, 299], [2941, 470], [2954, 244], [3000, 269], [3011, 161]], "atoms_Å": "Sn 0.000 0.000 0.000; C -2.534 0.317 1.558; C -1.971 -0.716 0.589; C -2.930 -0.913 -0.576; C -1.752 -2.038 1.314; H -2.691 1.288 1.083; H -3.503 -0.026 1.942; H -1.877 0.470 2.418; H -2.570 -1.653 -1.293; H -3.895 -1.272 -0.195; H -3.123 0.013 -1.121; H -2.710 -2.415 1.694; H -1.080 -1.928 2.169; H -1.333 -2.805 0.658; C 0.398 -2.195 -2.071; N 1.044 -1.366 -1.088; C 2.398 -1.033 -1.457; H 0.301 -1.717 -3.060; H -0.603 -2.484 -1.743; H 0.967 -3.123 -2.220; H 2.864 -0.418 -0.684; H 2.468 -0.487 -2.412; H 3.001 -1.945 -1.562; C 1.147 1.386 2.424; N 1.281 0.255 1.546; C 1.906 -0.880 2.170; H 0.654 2.214 1.910; H 2.133 1.740 2.757; H 0.567 1.159 3.335; H 2.929 -0.634 2.491; H 1.970 -1.715 1.471; H 1.368 -1.229 3.068; C -1.109 2.354 -1.578; N -0.040 1.900 -0.729; C 1.222 2.517 -1.057; H -2.063 1.918 -1.275; H -0.958 2.119 -2.645; H -1.217 3.445 -1.505; H 1.155 3.607 -0.940; H 2.007 2.160 -0.387; H 1.545 2.322 -2.092"}}, {"species": "SnH(NMe2)3", "name": "tris(dimethylamido)hydridotin", "formula": "C6H19N3Sn", "spin": "singlet", "starts_relaxed": {"by the learned potential": 32, "by DFT, until clearly higher": 2}, "in_PBE0-D3(BJ)": {"bonds_to_the_centre": [{"ligand": "H", "count": 1, "distances_Å": {"Sn–H": 1.714}, "bond_order": 0.87, "relaxed_force_constant_N_per_m": 212, "ligand's_intrinsic_charge_e": -0.16}, {"ligand": "NMe2", "count": 2, "distances_Å": {"Sn–N": 2.024}, "bond_order": 0.79, "relaxed_force_constant_N_per_m": 258, "ligand's_intrinsic_charge_e": -0.38}, {"ligand": "NMe2", "count": 1, "distances_Å": {"Sn–N": 2.014}, "bond_order": 0.81, "relaxed_force_constant_N_per_m": 275, "ligand's_intrinsic_charge_e": -0.36}], "angles_degrees": {"H–Sn–N": [107, 121], "N–Sn–N": [101, 102, 119]}, "centre's_charge_e": {"intrinsic": 1.28, "Bader": 1.99}, "dipole_moment_D": 0.43, "highest_filled_level_eV": -5.73, "orbital_gap_eV": 5.46, "zero_point_energy_kJ_per_mol": 660.1, "entropy_at_298_K_J_per_mol_K": 525, "strongest_harmonic_infrared_bands_[cm⁻¹,km/mol]": [[991, 306], [1238, 202], [1908, 156], [2953, 637], [3005, 340]], "atoms_Å": "Sn 0.000 0.000 0.000; H -0.295 0.642 1.562; C 1.954 -2.039 -1.004; N 1.525 -1.320 0.169; C 1.686 -2.078 1.383; H 1.816 -1.429 -1.899; H 3.023 -2.285 -0.933; H 1.413 -2.988 -1.153; H 2.744 -2.323 1.545; H 1.132 -3.031 1.379; H 1.351 -1.502 2.249; C 2.010 1.629 -1.520; N 0.645 1.167 -1.510; C -0.268 2.086 -2.141; H 2.661 0.913 -1.015; H 2.369 1.737 -2.552; H 2.137 2.608 -1.030; H -1.290 1.705 -2.093; H -0.256 3.088 -1.683; H -0.010 2.214 -3.201; C -1.799 -1.288 -2.022; N -1.771 -0.657 -0.726; C -2.766 -1.179 0.174; H -1.032 -0.862 -2.672; H -1.639 -2.377 -1.977; H -2.771 -1.124 -2.507; H -2.669 -2.263 0.350; H -3.774 -1.008 -0.227; H -2.714 -0.679 1.144"}}, {"species": "Me2C=CH2", "name": "isobutene", "formula": "C4H8", "smiles": "C=C(C)C", "spin": "singlet"}], "run_times": ["search over shapes, conformers and spins, with the learned potential OrbMol-v2, 3 runs (12 to 41 atoms): 18 to 454 s each on 4 vCPUs (AMD EPYC, Intel Xeon).", "PBE0-D3(BJ) relaxations and vibrations, in the DFT code, 2 runs (29 to 41 atoms): 169 to 694 s each on 16 vCPUs (AMD EPYC).", "single points in four functionals, with PBE0's charges and bond orders, in the DFT code, 3 runs (29 to 41 atoms): 111 to 308 s each on 16 vCPUs (AMD EPYC).", "PBE0-D3(BJ) relaxations and vibrations, in the DFT code (12 atoms): 16 s on 4 vCPUs (AMD EPYC).", "single points in four functionals, with PBE0's charges and bond orders, in the DFT code (12 atoms): 53 s on 4 vCPUs (AMD EPYC).", "PBE0 single points without and with spin–orbit coupling, in the DFT code, 2 runs (41 atoms): 34 to 35 s each on 16 vCPUs (AMD EPYC).", "CCSD(T) in a triple-zeta basis, and MP2 in a quadruple-zeta one, in the DFT code, 3 runs (29 to 41 atoms): 39 to 148 s each on one H200.", "PBE0 single points without and with spin–orbit coupling, in the DFT code (29 atoms): 19 s on 8 vCPUs (AMD EPYC).", "PBE0 single points without and with spin–orbit coupling, in the DFT code (12 atoms): 4 s on 4 vCPUs (AMD EPYC).", "CCSD(T) in a triple-zeta basis, and MP2 in a quadruple-zeta one, in the DFT code (12 atoms): 16 s on 8 vCPUs (AMD EPYC).", "search for the saddle point, with the learned potential OrbMol-v2 (41 atoms): 3,152 s on 4 vCPUs (AMD EPYC).", "PBE0-D3(BJ) saddle search and vibrations, in the DFT code (41 atoms): 1,385 s on 16 vCPUs (AMD EPYC)."]}